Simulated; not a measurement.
{"material": "P4/nmm LaOCl(001) on P6₃/mmc Co(10-10)", "what": "A dielectric film's permittivity, and the inverse capacitance of its ideal interface, calculated in r²SCAN+rVV10", "check_against_measurements": "The interface capacitance from this method failed its check against measurements, so it is only an ideal, abrupt interface's and shouldn't be taken for a real device's. On six measured capacitors it did worse than guessing, being about 60 m²/F too low for two of amorphous Al₂O₃, for which sapphire stood in, and from 7 too low to 9 too high for the others. The permittivities were far better than guessing, but also missed the bars that were set beforehand: the static one through a few crystals with soft modes, and the electronic one narrowly.", "cell": {"method": "Both lattices are from r²SCAN+rVV10 in VASP, and the electrode is strained to fit the film. This is the pair's smallest fit, whose faces needn't be those that would grow. The learned potential PET-MAD, with D3's dispersion, relaxed 32 placings and chose the endings and how the two lie. The potential has no spin, so it held the electrode rigid, with stand-ins for any Fe or Co. r²SCAN+rVV10 in our DFT code then relaxed the stack to 0.01 eV/Å, within any symmetry that it nearly had, and with the electrode's last 3 Å held where that potential left it. In DFT the electrode started as a ferromagnet. It wasn't searched for unstable modes, and nothing tests whether the two would react.", "film": {"bulk_lattice_lengths_A": [4.099, 4.099, 6.889], "atoms": 90, "thickness_between_outer_atoms_A": 32.7, "plane_at_the_interface_before_relaxing": "3 Cl"}, "electrode": {"bulk_lattice_lengths_A": [2.466, 2.466, 4.003], "atoms": 50, "thickness_between_outer_atoms_A": 9.2, "plane_at_the_interface_before_relaxing": "5 Co", "strain_in_the_plane": "+2.4% and −0.3%"}, "shortest_distance_across": "2.35 Å, from the electrode's Co to the film's Cl"}, "definitions": "The permittivity is along the film's normal. For a film of thickness t, 1/C per area is t/(ε ε₀) plus this one interface's inverse capacitance, and a capacitor's other interface adds its own. t counts from where the film would begin if all its atoms had the density of its middle, and each Å by which that plane is moved into the film adds 11.29/ε m²/F. A negative value only means that the film acts thinner than t. The added oxide thickness is the same quantity in Å of SiO₂. The electrode's imperfect screening is included. A small part of that, the Fermi level's rise within its bands, was worked out from its levels outside the program. Here t counts from 1.17 Å above the electrode's highest atom. Our DFT code's own output counts t from the input's dielectric_boundary, midway between the two sides, and lacks that small part, so it prints another value.", "with_relaxed_ions": {"method": "r²SCAN+rVV10, on 6×2 k-points with 0.15 eV of Gaussian smearing. A charged sheet over the film draws in 3×10¹² electrons per cm², and the values come from a straight line through the potential's change in the film. The ions relax in its field, at 0 K, with the film free along its normal and in shear but clamped in its plane. Constant forces cancel those that the first relaxation left.", "program": "Our DFT code (PAW, 500 eV)", "known_error": "The permittivity was a median of 4% from measurements at room temperature, on 39 crystals, but four of the five measured above 30 came out 18 to 110% too high. The inverse capacitance failed its check, and in trials on about 40 stacks a thicker film, a tighter relaxation or an electrode's finer k-mesh moved it by up to 0.8 m²/F, but for one that then fell into another structure.", "moment_of_the_cell_bohr_magnetons": 90.8, "errors_from_the_lines_bend_and_any_leak_alone": {"permittivity": 0.03, "inverse_capacitance_m2_per_F": 0.06}, "static_permittivity": 10.5, "inverse_interface_capacitance_m2_per_F": -0.3, "added_oxide_thickness_A": -0.1}, "with_frozen_ions": {"method": "r²SCAN+rVV10, on 6×2 k-points with 0.15 eV of Gaussian smearing. A charged sheet over the film draws in 3×10¹² electrons per cm², and the values come from a straight line through the potential's change in the film. The ions are frozen.", "program": "Our DFT code (PAW, 500 eV)", "known_error": "The permittivity was 5% too high on average, against 36 measured crystals. This inverse capacitance wasn't compared with measurements. A k-mesh twice as fine moved it by up to 0.3 m²/F on ten electrodes. VASP repeated it within 0.5 on five of the six stacks that had a value in both codes.", "moment_of_the_cell_bohr_magnetons": 90.8, "errors_from_the_lines_bend_and_any_leak_alone": {"permittivity": 0.002, "inverse_capacitance_m2_per_F": 0.03}, "electronic_permittivity": 3.95, "inverse_interface_capacitance_m2_per_F": -1.1, "added_oxide_thickness_A": -0.4}, "bulk_crystal": {"method": "The dielectric response of the film's bulk crystal in r²SCAN+rVV10, along the film's normal, at 0 K and in a fixed cell", "program": "our DFT code", "known_error": "Against measurements, the electronic value was 5% too high on average (41 crystals). The static one was a median of 5% off (43), but up to 60% too high where a mode is soft, and over three times too high in rutile.", "pressure_at_this_lattice_GPa": 0.2, "static_permittivity": 10.5, "electronic_permittivity": 3.95}, "structure": {"about": "As relaxed above. The first 90 atoms are the film's.", "cell_in_the_plane_A": [[4.099, 0.0], [0.0, 12.297]], "symbols": "Cl La O O La Cl Cl La O O La Cl Cl La O O La Cl Cl La O O La Cl Cl La O O La Cl Cl La O O La Cl Cl La O O La Cl Cl La O O La Cl Cl La O O La Cl Cl La O O La Cl Cl La O O La Cl Cl La O O La Cl Cl La O O La Cl Cl La O O La Cl Cl La O O La Cl Co Co Co Co Co Co Co Co Co Co Co Co Co Co Co Co Co Co Co Co Co Co Co Co Co Co Co Co Co Co Co Co Co Co Co Co Co Co Co Co Co Co Co Co Co Co Co Co Co Co", "positions_A": "2.05 0.01 50.01; 0.00 2.06 48.62; 0.00 0.01 47.40; 2.05 2.06 47.40; 2.05 0.01 46.19; 0.00 2.06 44.86; 2.05 0.01 43.05; 0.00 2.06 41.71; 0.00 0.01 40.50; 2.05 2.06 40.50; 2.05 0.01 39.29; 0.00 2.06 37.96; 2.05 0.01 36.14; 0.00 2.06 34.81; 0.00 0.01 33.60; 2.05 2.06 33.60; 2.05 0.01 32.38; 0.00 2.05 31.06; 2.05 0.01 29.24; 0.00 2.06 27.92; 0.00 0.01 26.70; 2.05 2.06 26.70; 2.05 0.01 25.49; 0.00 2.08 24.15; 2.05 0.04 22.37; 0.00 2.09 20.97; 0.00 0.01 19.86; 2.05 2.08 19.75; 2.05 12.27 18.63; 0.00 1.83 17.29; 2.05 4.11 50.01; 0.00 6.15 48.62; 0.00 4.11 47.40; 2.05 6.15 47.40; 2.05 4.11 46.19; 0.00 6.15 44.86; 2.05 4.11 43.05; 0.00 6.15 41.71; 0.00 4.11 40.50; 2.05 6.15 40.50; 2.05 4.11 39.29; 0.00 6.15 37.96; 2.05 4.11 36.14; 0.00 6.16 34.81; 0.00 4.11 33.60; 2.05 6.15 33.60; 2.05 4.11 32.39; 0.00 6.16 31.06; 2.05 4.11 29.25; 0.00 6.15 27.92; 0.00 4.11 26.70; 2.05 6.15 26.70; 2.05 4.11 25.48; 0.00 6.13 24.15; 2.05 4.11 22.30; 0.00 6.12 20.97; 0.00 4.11 19.65; 2.05 6.13 19.75; 2.05 4.11 18.46; 0.00 6.38 17.29; 2.05 8.20 50.01; 0.00 10.25 48.62; 0.00 8.20 47.40; 2.05 10.25 47.40; 2.05 8.20 46.19; 0.00 10.25 44.86; 2.05 8.20 43.05; 0.00 10.25 41.71; 0.00 8.20 40.50; 2.05 10.25 40.50; 2.05 8.20 39.29; 0.00 10.25 37.96; 2.05 8.20 36.14; 0.00 10.25 34.81; 0.00 8.20 33.60; 2.05 10.25 33.60; 2.05 8.20 32.38; 0.00 10.25 31.05; 2.05 8.20 29.24; 0.00 10.25 27.91; 0.00 8.20 26.70; 2.05 10.25 26.70; 2.05 8.20 25.49; 0.00 10.25 24.17; 2.05 8.17 22.37; 0.00 10.25 21.09; 0.00 8.20 19.86; 2.05 10.25 19.89; 2.05 8.24 18.63; 0.00 10.25 17.49; 2.05 4.11 6.00; 4.10 2.88 6.70; 2.05 2.88 8.11; 4.10 1.65 8.81; 2.05 4.11 10.25; 4.10 2.87 10.94; 2.05 2.88 12.36; 4.10 1.65 13.10; 2.05 4.11 14.50; 4.10 2.92 15.18; 2.05 6.56 6.00; 4.10 5.33 6.70; 2.05 5.33 8.11; 4.10 4.11 8.81; 2.05 6.57 10.24; 4.10 5.34 10.94; 2.05 5.33 12.36; 4.10 4.11 13.02; 2.05 6.56 14.46; 4.10 5.29 15.18; 2.05 9.02 6.00; 4.10 7.79 6.70; 2.05 7.79 8.11; 4.10 6.56 8.81; 2.05 9.03 10.25; 4.10 7.79 10.95; 2.05 7.80 12.36; 4.10 6.56 13.10; 2.05 9.00 14.49; 4.10 7.78 15.13; 2.05 11.48 6.00; 4.10 10.25 6.70; 2.05 10.25 8.11; 4.10 9.02 8.81; 2.05 11.48 10.25; 4.10 10.25 10.95; 2.05 10.25 12.38; 4.10 9.02 13.07; 2.05 11.50 14.49; 4.10 10.25 15.14; 2.05 1.65 6.00; 4.10 0.42 6.70; 2.05 0.42 8.11; 4.10 11.48 8.81; 2.05 1.64 10.24; 4.10 0.42 10.95; 2.05 0.42 12.36; 4.10 11.49 13.07; 2.05 1.65 14.46; 4.10 0.43 15.13"}, "run_times": ["structure search with the learned potential PET-MAD and D3 (140 atoms): 182 s on 16 vCPUs (AMD EPYC).", "r²SCAN+rVV10 relaxation of the stack in our DFT code, with no result: 754 s on 16 vCPUs (AMD EPYC).", "r²SCAN+rVV10 relaxation of the stack in our DFT code (140 atoms): 445 s on 32 vCPUs (AMD EPYC).", "r²SCAN+rVV10 gating of the stack with frozen ions in our DFT code (140 atoms): 937 s on 32 vCPUs (AMD EPYC).", "r²SCAN+rVV10 gating of the stack with relaxed ions in our DFT code (140 atoms): 1,415 s on 60 vCPUs (AMD EPYC).", "r²SCAN+rVV10 dielectric response of the bulk crystal in our DFT code (6 atoms): 34 s on 16 vCPUs (AMD EPYC)."]}